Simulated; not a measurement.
{"formula": "Pd2Sn4Sb", "space_group": "R-3m", "property": "plasma frequency and Fermi velocity", "method": {"name": "r²SCAN", "program": "The DFT code and BoltzTraP2 26.3.1", "known_error": "In our tests on 28 metals, its plasma frequencies missed the measured ones by 13% in the median and were mostly too high, most of all in the magnets Fe and FeSn, at 1.7 and 2.6 times the measured."}, "notes": ["BoltzTraP2 interpolated the bands from 2317 irreducible k-points. The sums over the Fermi surface are at 300 K, without spin–orbit coupling. The plasma frequency is Drude's, unscreened. All electrons are taken to have one mean free path λ, which isn't calculated. Correlations that make electrons heavier are left out."], "values": {"plasma_frequency_eV": 6.3, "rms_fermi_velocity_1e5_m_per_s": 8.77, "resistivity_times_mean_free_path_1e-16_ohm_m2": 11.6, "lowest_plasma_frequency_eV": 6.12, "highest_plasma_frequency_eV": 6.64, "resistivity_times_mean_free_path_along_best_axis_1e-16_ohm_m2": 10.7, "resistivity_times_mean_free_path_along_worst_axis_1e-16_ohm_m2": 12.1}, "structure": {"cell": {"a": 4.524, "c": 28.577}, "sites": [["Pd", "6c", 0, 0, 0.1031], ["Sn", "6c", 0, 0, 0.1998], ["Sn", "6c", 0, 0, 0.3952], ["Sb", "3a", 0, 0, 0]], "relaxed_in": "r²SCAN", "starting_structure": "a calculated one from the Alexandria database"}, "ground_state": {"method": "r²SCAN", "program": "dft", "energy_above_hull_meV_per_atom": 77, "magnetic_order": "none"}, "notes_on_the_results": {"notes": ["The plasma frequency is 6.12 eV in the ab plane and 6.64 along c, with a root mean square of 6.30. On their own k-mesh, these sums have 0.48 states per eV and atom at the Fermi level.", "The resistivity times λ is 12.1 × 10⁻¹⁶ Ω m² in the ab plane and 10.7 along c, with a harmonic mean of 11.6."]}, "run_times": {"this_property": ["r²SCAN single point with band energies, 2 runs (7 atoms, 338 k-points): 16 s (bands at 50 k-points) and 25 s (bands at 144 k-points) on 4 vCPUs (Intel Xeon).", "r²SCAN single point with band energies, 8 runs (7 atoms, 338 k-points): from 8 s (bands at 320 k-points) to 29 s (bands at 1,008 k-points) on 16 vCPUs (AMD EPYC), summing to 2.2 min.", "BoltzTraP2, band interpolation and Boltzmann transport, 5 runs (7 atoms, 6 bands): from 10 s (50 irreducible k-points) to 42 s (2,317 irreducible k-points) on 4 vCPUs (AMD EPYC), summing to 86 s.", "Together these used 43 vCPU-minutes."]}}